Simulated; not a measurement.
{"formula": "BaMgSi", "space_group": "Pnma", "property": "lattice thermal conductivity", "of": {"temperature_K": 600}, "method": {"name": "the phonons' Boltzmann equation with three-phonon, four-phonon and isotope scattering, and wave-like tunnelling between branches, on forces from r²SCAN", "program": "The DFT code, phono3py 4.13 and FourPhonon 1.3, with our own scripts for the force constants", "known_error": "In our test of r²SCAN near 300 K on 7 crystals with such strongly damped phonons, it was typically a factor of 1.4 from the measured value, and mostly too low."}, "notes": ["Ba and Mg are ordered here on sites with like surroundings, over which a real sample may mix them at random. The conductivity is the ordered model's. Scattering by disorder is left out, so the disordered alloy's may be several times lower, above all where it mixes unlike masses.", "The conductivity is a mean over directions, for the perfect lattice as it is at 0 K, whether or not that survives to this temperature.", "The force constants were fitted to the forces in 118 randomly displaced supercells, without the long-range forces of Born charges, for which the crystal's gap in r²SCAN is too narrow.", "The strongest bonds set the cubic forces' share, which says little of a loosely held atom.", "The carriers' medians are weighted by the heat that each mode carries, and that of the free path needn't be the product of the other two. These medians follow whichever modes still carry the heat, so more scattering can raise them.", "Branches are counted from the lowest at each wavevector.", "The phonons' mesh has 637 wavevectors, and a listed mode's share of the heat is that of all its equivalent wavevectors together. The modes nearest Γ also stand for the longer waves that the mesh misses, so their shares, and those of the lowest frequencies, depend on the mesh. The four-phonon rates are sampled at random, so the lifetime and share of a mode that is scattered mostly that way can be far off.", "Tunnelling between branches is in the conductivity, and is left out of the shares of the heat and of the medians.", "Wavevectors q are in the reciprocal axes of the conventional cell."], "caution": "Some of these results are doubtful; see the notes after them.", "structure": {"cell": {"a": 8.227, "b": 4.787, "c": 8.505}, "sites": [["Ba", "4c", 0.0125, 0.25, 0.18], ["Mg", "4c", 0.1411, 0.25, 0.5672], ["Si", "4c", 0.2989, 0.25, 0.8928]], "relaxed_in": "r²SCAN", "starting_structure": "a calculated one from the Open Quantum Materials Database"}, "values": {"conductivity_W_per_m_K": 1.2, "conductivity_by_axis_W_per_m_K": {"a": 1.2, "b": 1.5, "c": 0.82}, "isotopically_pure_conductivity_W_per_m_K": 1.2, "conductivity_in_100_nm_grains_W_per_m_K": 0.98, "conductivity_by_axis_within_one_100_nm_grain_W_per_m_K": {"a": 0.95, "b": 1.2, "c": 0.74}, "frequency_below_which_heat_is_carried_in_100_nm_grains_cm-1": {"50%": 47, "90%": 168}, "percent_of_heat_by_the_lowest_three_branches_in_100_nm_grains": 67, "lattice_thermal_diffusivity_mm2_per_s": 0.8, "isochoric_heat_capacity_MJ_per_m3_K": 1.46, "heat_carriers": {"median_free_path_nm": 14, "median_speed_km_per_s": 2.3, "median_lifetime_ps": 5.3, "percent_of_heat_capacity_that_carries_half_the_heat": 0.94}, "frequency_below_which_heat_is_carried_cm-1": {"50%": 43, "90%": 151}, "percent_of_heat_by_frequency_cm-1": {"0 to 20": 9, "20 to 40": 35, "40 to 60": 32, "60 to 80": 9, "80 to 100": 5, "100 to 120": 0, "120 to 140": 0, "140 to 160": 1, "160 to 180": 3, "180 to 200": 3, "over 200": 4}, "percent_of_heat_by_branch": {"1": 20, "2": 24, "3": 29, "4": 6, "5": 2, "6": 2, "7 to 36": 19}, "modes_that_carry_the_most_heat": [{"branch": 3, "at": "q = (1/7, 1/13, 0)", "equivalent_wavevectors": 4, "frequency_cm-1": 37, "speed_km_per_s": 4.3, "lifetime_ps": 18, "percent_of_heat": 4.4}, {"branch": 3, "at": "q = (1/7, 0, 0)", "equivalent_wavevectors": 2, "frequency_cm-1": 28, "speed_km_per_s": 4.8, "lifetime_ps": 20, "percent_of_heat": 3.4}, {"branch": 3, "at": "q = (0, 1/13, 0)", "equivalent_wavevectors": 2, "frequency_cm-1": 24, "speed_km_per_s": 4.3, "lifetime_ps": 24, "percent_of_heat": 3.1}, {"branch": 3, "at": "q = (1/7, 1/13, 1/7)", "equivalent_wavevectors": 8, "frequency_cm-1": 43, "speed_km_per_s": 4.0, "lifetime_ps": 8.0, "percent_of_heat": 2.9}, {"branch": 3, "at": "q = (0, 1/13, 1/7)", "equivalent_wavevectors": 4, "frequency_cm-1": 36, "speed_km_per_s": 4.4, "lifetime_ps": 8.7, "percent_of_heat": 2.1}, {"branch": 2, "at": "q = (1/7, 0, 0)", "equivalent_wavevectors": 2, "frequency_cm-1": 18, "speed_km_per_s": 3.0, "lifetime_ps": 24, "percent_of_heat": 1.7}, {"branch": 2, "at": "q = (1/7, 1/13, 1/7)", "equivalent_wavevectors": 8, "frequency_cm-1": 28, "speed_km_per_s": 2.8, "lifetime_ps": 9.3, "percent_of_heat": 1.6}, {"branch": 2, "at": "q = (1/7, 1/13, 0)", "equivalent_wavevectors": 4, "frequency_cm-1": 23, "speed_km_per_s": 2.8, "lifetime_ps": 16, "percent_of_heat": 1.6}], "heat_capacity_weighted_anharmonic_linewidth_percent_of_frequency": 5.3, "cubic_forces_at_classical_thermal_displacements_percent_of_harmonic": 26, "four_phonon_percent_of_heat_carrying_phonons_scattering": 15, "tunnelling_percent_of_conductivity": 14}, "ground_state": {"method": "r²SCAN", "program": "dft", "energy_above_hull_meV_per_atom": 53, "magnetic_order": "none"}, "notes_on_the_results": {"notes": ["The conductivity would be 17% higher without four-phonon scattering, and 2% lower in the relaxation-time approximation.", "Our own correction for the longest sound waves, which phono3py's mesh samples poorly, gives 11% of the conductivity.", "The grains' walls are taken to scatter every phonon. The conductivity in grains includes 0.16 W/(m K) of tunnelling, which was calculated again with the walls' scattering added to the modes' widths. The values by axis within one grain include tunnelling.", "Tunnelling isn't calculated again for the mean values without four-phonon scattering and with one isotope of each element, but is held at 0.16 W/(m K).", "By the fitted force constants, the lowest optical mode at Γ is 61 cm⁻¹, moving the atoms mostly along c, with 91% of its kinetic energy on Ba; and the lowest mode of the waves that double the cell, at q = (1/2, 0, 0), is 42 cm⁻¹, moving the atoms mostly along c, with 80% of its kinetic energy on Ba and 11% on Mg. A mode can be low because its atoms are heavy, so these shares needn't show which atom is held most loosely.", "At 600 K its phonons are strongly damped. Heat then also shifts their frequencies, which is left out, and can change the value by a third or more.", "A separate calculation of its harmonic spectrum, by frozen waves, found no imaginary mode at its own wavevectors.", "The remaining notes are on the crystal's structure and ground state.", "The crystal lies 53 meV per atom above another structure of this formula, a measured one (COD 9008329) in space group P4/nmm.", "In r²SCAN, a gap as narrow as this crystal's is often half the real one, or less."]}, "run_times": {"this_property": ["Drawing of randomly displaced supercells: 1 s on 4 vCPUs (AMD EPYC).", "r²SCAN single point, 122 runs: from 14 s (36 atoms, 15 k-points) to 64 s (60 atoms, 40 k-points) on 16 vCPUs (AMD EPYC), summing to 51 min.", "phono3py and FourPhonon, phonon Boltzmann transport with three-phonon scattering and randomly sampled four-phonon processes, after a fit of force constants to given forces (12 atoms, 637 three-phonon q-points): 3.0 min on 16 vCPUs (Intel Xeon).", "Together these used 14 vCPU-hours."]}}